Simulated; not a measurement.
{"formula": "Hf2ON2", "space_group": "P1", "property": "elastic stiffness", "method": {"name": "r²SCAN, from the stresses under strains of about 1% with the atoms relaxed, at 0 K", "program": "dft", "known_error": "In our tests of r²SCAN on semiconductors and insulators without moments, the bulk modulus was typically 6% from the measured one (167 crystals), and the shear modulus 4%, mostly too high (57)."}, "notes": ["The constants are the independent ones, in Voigt's notation, with x along a and y in the plane of a and b.", "The first three moduli are a polycrystal's, as Hill's means of Reuss's and Voigt's bounds, and they give the sound speeds and the Debye temperature. The hydrostatic bulk modulus is a single crystal's, in the limit of zero pressure. The minimum conductivity is Cahill's estimate of what vibrations alone would carry in the same solid fully disordered, at high temperature, and isn't the crystal's.", "An elastically stable crystal can still have unstable vibrations.", "The values leave out spin–orbit coupling.", "The remaining notes are on the crystal's structure and ground state.", "The gap in r²SCAN is typically 20 to 30% too narrow, by our tests."], "structure": {"cell": {"a": 8.701, "b": 8.704, "c": 8.708, "alpha": 109.4, "beta": 109.61, "gamma": 109.39}, "sites": [["Hf", "1a", 0, 0, 0], ["Hf", "1a", 0.0002, 0.494, 0.4993], ["Hf", "1a", 0.0345, 0.2881, 0.8212], ["Hf", "1a", 0.2216, 0.2517, 0.5469], ["Hf", "1a", 0.2441, 0.0434, 0.7881], ["Hf", "1a", 0.2506, 0.5458, 0.2971], ["Hf", "1a", 0.2866, 0.8199, 0.0444], ["Hf", "1a", 0.4689, 0.7771, 0.7445], ["Hf", "1a", 0.4992, 0.0698, 0.5712], ["Hf", "1a", 0.4995, 0.5714, 0.0774], ["Hf", "1a", 0.528, 0.2713, 0.3159], ["Hf", "1a", 0.7201, 0.759, 0.5461], ["Hf", "1a", 0.7373, 0.5225, 0.7868], ["Hf", "1a", 0.7524, 0.0432, 0.3021], ["Hf", "1a", 0.784, 0.328, 0.0431], ["Hf", "1a", 0.961, 0.7828, 0.26], ["O", "1a", 0.015, 0.2602, 0.0701], ["O", "1a", 0.0249, 0.7662, 0.0313], ["O", "1a", 0.2041, 0.7599, 0.7583], ["O", "1a", 0.4802, 0.4883, 0.2787], ["O", "1a", 0.5179, 0.7951, 0.014], ["O", "1a", 0.5196, 0.0628, 0.8367], ["O", "1a", 0.8026, 0.5532, 0.5655], ["O", "1a", 0.9862, 0.0443, 0.2508], ["N", "1a", 0.0223, 0.5778, 0.297], ["N", "1a", 0.2146, 0.9884, 0.5176], ["N", "1a", 0.2381, 0.5702, 0.0533], ["N", "1a", 0.262, 0.5026, 0.5294], ["N", "1a", 0.2814, 0.0784, 0.0617], ["N", "1a", 0.3012, 0.3086, 0.827], ["N", "1a", 0.4801, 0.3105, 0.5484], ["N", "1a", 0.4905, 0.8065, 0.5173], ["N", "1a", 0.5101, 0.0176, 0.3211], ["N", "1a", 0.7026, 0.5232, 0.0144], ["N", "1a", 0.7174, 0.7723, 0.8064], ["N", "1a", 0.7371, 0.2601, 0.2428], ["N", "1a", 0.7603, 0.8073, 0.334], ["N", "1a", 0.7829, 0.2935, 0.7826], ["N", "1a", 0.9773, 0.0034, 0.747], ["N", "1a", 0.9768, 0.2714, 0.5607]], "relaxed_in": "r²SCAN", "starting_structure": "a calculated one from the Materials Project"}, "values": {"bulk_modulus_GPa": 226, "shear_modulus_GPa": 108, "young_modulus_GPa": 280, "poisson_ratio": 0.29, "elastically_stable": true, "elastic_constants_GPa": {"C11": 378, "C12": 150, "C13": 151, "C22": 374, "C23": 151, "C33": 373, "C44": 108, "C55": 105, "C66": 105, "C14": 1.5, "C15": 1.6, "C16": 0.4, "C24": 0.0, "C25": -0.4, "C26": -6.9, "C34": -0.7, "C35": -0.5, "C36": 7.8, "C45": 6.9, "C46": -1.1, "C56": -0.8}, "density_g_per_cm3": 10.5, "hydrostatic_bulk_modulus_GPa": 226, "bulk_modulus_bounds_GPa": [226, 226], "shear_modulus_bounds_GPa": [108, 108], "universal_anisotropy_index": 0.02, "bulk_over_shear_modulus": 2.08, "young_moduli_along_x_y_z_GPa": [292, 287, 285], "linear_compressibilities_along_x_y_z_per_TPa": [1.46, 1.49, 1.49], "longitudinal_sound_speed_km_per_s": 5.94, "transverse_sound_speed_km_per_s": 3.21, "mean_sound_speed_km_per_s": 3.58, "debye_temperature_K": 457, "minimum_lattice_thermal_conductivity_W_per_m_K": 1.3}, "ground_state": {"method": "r²SCAN", "program": "dft", "energy_above_hull_meV_per_atom": 0, "magnetic_order": "none"}, "run_times": {"this_property": ["r²SCAN relaxation in a fixed cell for the elastic constants, 13 runs (40 atoms, 48 k-points): from 73 s (4 steps) to 2.7 min (5 steps) on 16 vCPUs (AMD EPYC), summing to 28 min."]}}